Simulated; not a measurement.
{"formula": "La8Co3", "space_group": "R-3", "property": "a calculation that gave no result", "of": {"calculation": "magnetocrystalline anisotropy", "settings": {"functional": "r2SCAN", "self-consistent": false}}, "method": {"name": "magnetocrystalline anisotropy, for the crystal as relaxed in r²SCAN", "program": "dft"}, "notes": ["The remaining notes are on the crystal's structure and ground state.", "r²SCAN puts the magnetic metals Cr, Fe and Co too low in energy beside many of their compounds, so one that has been made can seem unstable, most of all where that element is among its competing phases."], "caution": "The crystal's structure or ground state is in some doubt; see the notes after the results.", "structure": {"cell": {"a": 9.972, "c": 11.733}, "sites": [["La", "6c", 0, 0, 0.1767], ["La", "18f", 0.0374, 0.433, 0.2744], ["Co", "9d", 0.5, 0, 0.5]], "relaxed_in": "r²SCAN", "starting_structure": "a calculated one from the Alexandria database"}, "ground_state": {"method": "r²SCAN", "program": "dft", "energy_above_hull_meV_per_atom": 94, "magnetic_order": "ferromagnetic", "kind_of_order_is_decided_in_this_method": false}, "notes_on_the_results": {"notes": ["The anisotropy is not settled, since the spins' response to spin–orbit coupling could not be solved.", "The remaining notes are on the crystal's structure and ground state.", "The magnetic order is undecided, since the lowest states are too close to rank with confidence. DFT often gives a metal weak moments that the real one lacks, so this one's may not be real."]}, "run_times": {"this_calculation": ["r²SCAN single point with force-theorem magnetic anisotropy, stopped by an error (11 atoms, 128 k-points, spin-polarised): 89 s on 16 vCPUs (Intel Xeon)."]}}